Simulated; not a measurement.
{"material": "amorphous Sb₁₂Ge₁₁Te₇₇", "family": "infrared chalcogenide glasses", "design": {"base": "Te", "second": "Ge", "second_percent": 11, "third": "Sb", "third_percent": 12, "fourth": null, "fourth_percent": 0}, "nominal_atomic_percent": {"Ge": 11.0, "Sb": 12.0, "Te": 77.0}, "method": "One cell of this glass, which learned potentials quenched from the melt and DFT then relaxed. One cell's values scatter about the glass's. The melts were cooled under a load, which was chosen to bring six trial glasses near their measured densities. So fast a quench leaves more disorder than a real glass has, and the composition may really crystallise or unmix. VASP then calculated the cells in r²SCAN+rVV10 at one k-point, without spin. A cell counts as relaxed if no force is over 0.15 eV/Å. A learned potential proposes how the ions follow a strain or a field, and directions in which it slides are pinned. That can leave one cell's modulus a fifth too high. The moduli are Voigt's averages, an upper bound. Neighbours are counted within 0.4 Å of the sum of their covalent radii but not across four-membered rings, and their means are over the atoms. The mean bond length averages each kind of bond's median. The formation energy is from the elements' crystals and molecules, whose runs had their own cutoff and k-meshes, with no correction. The electrons' responses are plain r²SCAN's. The spectrum is of independent electrons on a finer mesh, with the empty bands raised by HSE06's shift. Tauc's line is fitted where α is 100,000 to 400,000 per cm. The index is at 1550 nm, from that spectrum alone. The index leaves out the defects' absorption, below the Tauc gap or under 0.25 eV in r²SCAN. A nearly gapless cell's index can be a fifth from the others'.", "check_against_measurements": {"summary": "Against measurements on chalcogenide films and glasses, this method's mean error, and its root-mean-square error in a change, were: density 3% low and 4% (32 cases, and 1 with no value); Young's modulus 14% low and 20% (32 cases); index 7% high and 11% (18 cases); dielectric constant κ 4% high and 24% (8 cases, and 2 with no value); Tauc gap 22% low and 29% (27 cases). Over amorphous materials of all sorts, they were 1% high and 2% for 50 bond lengths, and 1% high and 13% for 53 coordination numbers. Between like materials the Tauc gap did no better than predicting no change. There were too few cases to judge dielectric constant κ. No formation energy or thermal conductivity was compared.", "properties": {"density": {"bar": "met", "least_change_taken_as_resolved": "10%"}, "Young's modulus": {"bar": "missed, with an error in a change of 20%, against a bar of 13% and 44% for predicting no change", "least_change_taken_as_resolved": "22%"}, "refractive index": {"bar": "missed, with an error in a change of 11%, against a bar of 3.5% and 22% for predicting no change", "least_change_taken_as_resolved": "13%"}, "mean bond length": {"bar": "missed, with an error in a change of 2.7% among films, against a bar of 2% and 22% for predicting no change", "least_change_taken_as_resolved": "4%"}, "mean coordination number": {"bar": "missed, with an error in a change of 13% (15% among films), against a bar of 10% and 69% for predicting no change", "least_change_taken_as_resolved": "17%"}}, "failed": {"Tauc gap, between like materials": "an error in a change of 29%, against a bar of 9% and 24% for predicting no change"}}, "atoms_in_the_cell": {"Ge": 11, "Sb": 12, "Te": 77}, "density_g_per_cm3": 5.717, "youngs_modulus_gpa": 19.827, "mean_coordination": 2.48, "mean_bond_length_angstrom": 2.81, "formation_energy_ev_per_atom": 0.062, "bulk_modulus_gpa": 18.553, "shear_modulus_gpa": 7.499, "failures": [], "structure_from_the_learned_potential": {"cubic_cell_side_angstrom": 14.981, "positions_angstrom": {"Ge": [[2.094, 9.725, 14.711], [1.363, 1.082, 7.329], [9.946, 3.783, 7.472], [13.801, 13.187, 9.518], [1.864, 12.148, 7.47], [1.72, 8.76, 3.587], [3.295, 7.506, 11.619], [7.005, 9.276, 10.393], [5.692, 1.828, 7.112], [10.525, 10.03, 1.521], [3.139, 8.907, 6.935]], "Sb": [[3.174, 2.115, 0.065], [8.275, 4.698, 11.672], [13.398, 7.798, 1.583], [3.063, 2.64, 4.083], [8.335, 2.866, 0.198], [7.019, 5.909, 7.885], [5.449, 5.904, 14.36], [12.648, 3.633, 1.042], [10.461, 1.34, 3.711], [0.822, 12.539, 12.731], [5.954, 0.312, 3.029], [14.212, 7.811, 6.373]], "Te": [[3.698, 12.319, 2.179], [7.851, 3.22, 8.964], [8.712, 10.931, 11.812], [1.955, 7.577, 1.227], [5.416, 4.588, 11.799], [14.957, 6.731, 9.019], [3.561, 10.503, 4.349], [11.247, 1.801, 6.386], [1.071, 12.814, 5.044], [7.511, 14.128, 13.882], [4.59, 10.563, 0.142], [8.3, 5.869, 14.455], [10.968, 2.156, 13.876], [5.582, 3.46, 1.455], [0.933, 9.815, 8.264], [10.252, 3.938, 2.545], [4.322, 7.829, 9.122], [11.376, 8.264, 6.886], [8.997, 5.612, 5.893], [10.442, 13.301, 8.853], [2.581, 0.89, 12.499], [7.824, 10.22, 7.797], [11.678, 5.218, 8.77], [4.507, 11.909, 7.531], [12.977, 11.94, 7.367], [1.368, 13.748, 9.498], [10.812, 7.772, 2.749], [6.429, 8.435, 6.255], [1.122, 3.87, 0.476], [4.012, 0.357, 5.435], [13.81, 14.227, 5.899], [0.295, 11.497, 0.395], [11.623, 13.603, 0.562], [3.58, 13.472, 13.684], [8.38, 0.004, 1.378], [13.497, 1.615, 3.32], [6.691, 14.252, 8.598], [6.76, 5.079, 3.416], [11.675, 9.701, 9.209], [7.621, 1.905, 4.653], [10.137, 8.739, 12.76], [14.3, 9.703, 3.739], [13.79, 4.916, 12.458], [12.768, 5.505, 5.354], [2.109, 6.856, 5.357], [7.414, 9.26, 3.275], [5.502, 7.43, 2.454], [6.584, 1.696, 12.966], [6.567, 12.756, 4.136], [3.366, 4.659, 8.58], [1.045, 3.559, 10.96], [8.776, 7.075, 10.118], [2.179, 0.546, 2.149], [14.054, 14.667, 1.43], [11.505, 11.864, 3.133], [11.76, 14.407, 12.798], [14.515, 2.456, 8.848], [5.299, 13.756, 11.083], [12.983, 7.754, 10.75], [11.549, 3.701, 11.216], [3.539, 1.895, 8.928], [12.418, 0.411, 9.461], [1.458, 9.376, 12.236], [4.448, 11.213, 10.214], [4.859, 4.58, 6.19], [8.791, 0.095, 10.207], [9.886, 11.103, 5.378], [5.451, 8.471, 12.867], [14.776, 0.315, 12.751], [2.076, 5.558, 13.269], [8.084, 10.385, 0.751], [8.793, 13.669, 5.556], [13.006, 11.885, 11.662], [14.252, 5.448, 3.017], [12.033, 10.032, 14.349], [11.944, 6.04, 14.485], [0.874, 3.195, 5.666]]}}, "structure_relaxed_by_dft": {"cubic_cell_side_angstrom": 15.197, "positions_angstrom": {"Ge": [[2.098, 9.81, 14.863], [1.371, 1.212, 7.513], [10.19, 3.978, 7.444], [14.106, 13.422, 9.679], [2.08, 12.209, 7.785], [1.821, 8.758, 3.545], [3.406, 7.771, 11.796], [7.264, 9.503, 10.471], [5.609, 2.18, 7.245], [10.684, 10.033, 1.454], [3.223, 9.029, 7.14]], "Sb": [[2.772, 2.525, 0.193], [8.412, 4.753, 11.783], [13.716, 7.754, 1.459], [2.958, 2.683, 4.119], [8.368, 2.875, 0.193], [7.107, 5.887, 8.086], [5.483, 5.987, 14.42], [12.684, 3.503, 1.005], [10.469, 1.404, 3.829], [0.794, 12.786, 12.947], [6.097, 0.416, 3.244], [14.44, 8.01, 6.319]], "Te": [[3.524, 12.409, 2.292], [8.31, 3.068, 9.005], [9.064, 11.017, 11.846], [2.041, 7.58, 1.107], [5.554, 4.651, 11.873], [15.181, 6.907, 9.079], [3.633, 10.518, 4.387], [11.669, 2.153, 6.288], [1.411, 12.894, 5.285], [7.386, 14.364, 14.263], [4.523, 10.779, 0.219], [8.366, 5.869, 14.56], [11.105, 2.209, 13.889], [5.739, 3.463, 1.467], [1.035, 9.906, 8.523], [10.283, 3.959, 2.588], [4.465, 7.882, 9.325], [11.602, 8.436, 6.931], [9.007, 5.854, 6.016], [10.698, 13.553, 8.806], [2.622, 0.926, 13.004], [8.07, 10.285, 7.932], [11.89, 5.516, 8.793], [4.732, 11.982, 7.799], [13.401, 12.284, 7.425], [1.482, 13.981, 9.665], [11.067, 7.697, 2.558], [6.578, 8.431, 6.503], [0.447, 4.017, 0.01], [3.965, 0.558, 5.661], [14.556, 14.633, 6.133], [0.207, 11.517, 0.291], [11.725, 13.788, 0.566], [3.49, 13.637, 14.149], [8.456, 15.183, 1.471], [13.533, 1.579, 3.163], [6.668, 14.793, 9.143], [6.899, 4.892, 3.588], [11.965, 10.023, 9.185], [7.744, 1.894, 5.032], [10.39, 8.738, 12.835], [14.564, 9.67, 3.624], [13.698, 5.15, 12.399], [13.019, 5.748, 5.283], [2.092, 6.958, 5.478], [7.595, 9.214, 3.378], [5.7, 7.308, 2.619], [6.67, 1.73, 13.215], [6.513, 13.017, 4.336], [3.222, 4.837, 8.665], [0.98, 3.642, 11.043], [8.899, 7.155, 10.203], [2.111, 0.681, 2.187], [14.159, 14.566, 1.618], [11.591, 11.888, 3.115], [11.946, 14.754, 13.059], [14.656, 2.54, 8.987], [5.198, 14.016, 11.393], [13.276, 8.045, 10.757], [11.67, 3.791, 11.043], [3.568, 2.146, 9.192], [12.642, 0.405, 9.544], [1.569, 9.629, 12.305], [4.802, 11.273, 10.47], [4.861, 4.72, 6.301], [8.958, 14.578, 10.688], [10.014, 11.237, 5.42], [5.582, 8.607, 13.083], [14.99, 0.331, 13.034], [2.175, 5.903, 13.246], [8.18, 10.348, 0.882], [8.768, 13.699, 5.808], [13.22, 12.102, 11.758], [14.49, 5.335, 2.919], [12.167, 10.143, 14.458], [12.016, 5.998, 14.608], [0.829, 3.277, 5.817]]}}, "run_times": ["melt and quench on a learned NEP in LAMMPS, and an anneal on PET-MAD-S 1.6, 6 runs (100 atoms): 960 to 1,008 s each on 4 vCPUs (AMD EPYC).", "r²SCAN+rVV10 relaxation in VASP, 6 runs (100 atoms): 804 to 2,052 s each on 16 vCPUs (AMD EPYC, Intel Xeon).", "r²SCAN response to a field in VASP, with no result, 3 runs: 73 to 125 s each on 16 vCPUs (AMD EPYC, Intel Xeon).", "r²SCAN+rVV10 elastic constants in VASP, 6 runs (100 atoms): 898 to 2,511 s each on 16 vCPUs (AMD EPYC, Intel Xeon).", "HSE06 levels in VASP, 4 runs (100 atoms): 205 to 276 s each on 16 vCPUs (AMD EPYC, Intel Xeon).", "r²SCAN optical spectrum in VASP, 4 runs (100 atoms): 621 to 1,016 s each on 16 vCPUs (AMD EPYC, Intel Xeon).", "r²SCAN response to a field in VASP (100 atoms): 3,519 s on 16 vCPUs (AMD EPYC).", "r²SCAN+rVV10 force constants in VASP (100 atoms): 624 s on 16 vCPUs (AMD EPYC)."]}